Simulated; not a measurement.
{"subject": "Segregation of Cl in place of Ni to the Σ3 (111)[1-10] symmetric tilt boundary of NiAl (CsCl type)", "series": ["Guests in place of Ni at the Σ3 (111)[1-10] symmetric tilt boundary of NiAl (CsCl type), in which the guest changes", "Cl in place of Ni at the grain boundaries of NiAl (CsCl type), in which the boundary changes"], "method": "Plane-wave PAW r²SCAN, at a cutoff of 480 eV, with no spin–orbit coupling, zero-point energy or entropy. The periodic cell has 128 sites and one guest for every 0.57 nm² of the boundary, 8.1 Å from its images. Its size is fixed, and its second boundary, whose atoms are held, is 13.6 Å away. The learned potential PET-MAD proposed forms at the boundary from 24 starts. r²SCAN relaxed 2 of those forms, mostly the likeliest to be lowest. The perfect crystal, in a cell of 128 sites, was searched likewise. Throughout, the perfect crystal included, the guest replaces one Ni atom. It may prefer another sort of site, which isn't compared here. A guest beside a vacancy wasn't tried, and a large one may lie lower there. Relaxations ran to 0.015 eV/Å, looser than the program's default, on 6 k-points with a Gaussian smearing of 0.25 eV. Each energy is a single point on 35 k-points, at a smearing of 0.15 eV, with a search for lower electronic states, extrapolated to no smearing. In those the program solves a few k-points and interpolates to the rest, which isn't its default, and the search's trials take a coarser mesh. The other cells' meshes are about as dense. The other methods are such single points on r²SCAN's lowest structures, scaled to their own volume of NiAl: PBEsol (390 eV, lengths × 0.9993) and RPBE (390 eV, lengths × 1.0186). Neighbours are an element's atoms up to 1.25 times as far as its nearest. A segregation energy is a form's energy less that of the guest's lowest form in the perfect crystal, so a negative one means that the boundary binds it. Whether the guest would dissolve or precipitate isn't tested.", "known_errors": "In our tests on 6 cases in conducting compounds, twice the area moved the lowest segregation energy by 0.03 eV on average (3% of the mean size, and at most 0.05 eV), and the change in the work of separation by 0.02 eV on average (2% of the mean size, and at most 0.03 eV). Harder searches on other potentials found a form over 0.05 eV lower, in the bulk or at the boundary, in 1 of 20 random cases, and on the faces in 1 of 20. The wider cells were of NiAl, RuAl and TiN, the searches were in those, ZrN and TaN, and neither had a silicide or an antisite.", "lab_check": "Too few measurements could be compared to pass or fail our segregation energies in conducting compounds. Against the only one, a loosely measured free energy in NiAl, r²SCAN bound the guest too strongly, by 438% of the measured size.", "clean_boundary": {"method": "r²SCAN", "crystal": "CsCl type", "sigma": 3, "disorientation_deg": 60.0, "energy_J_m2": 0.834, "excess_volume_A": 0.34, "work_of_separation_J_m2": 3.69, "roomiest_hole_radius_A": 1.94, "roomiest_hole_radius_in_the_bulk_A": 1.6, "repeat_in_coincidence_cells": 1, "found_by": "A search of 665 trials on interatomic potentials, ranked by the learned PET-MAD, varied the grains' slide, the boundary's number of atoms and its repeat, at the crystal's composition. r²SCAN relaxed the lowest candidates, and this is the lowest of those that ended soundly, or the simplest that ties with it."}, "in_the_perfect_crystal": [{"form": "in place of Ni", "r²SCAN": {"site_without_the_guest": {"neighbours": "8 Al at a mean 2.48 Å and 6 Ni at a mean 2.86 Å", "Voronoi_volume_A3": 11.7}, "guest_to_neighbours_A": {"Al": [2.58, 2.58, 2.59, 2.59, 2.59, 2.59, 2.6, 2.6], "Ni": [2.97, 2.97, 2.98, 2.98, 2.99, 2.99]}, "guest_Voronoi_volume_A3": 13.3, "largest_move_of_the_host_A": 0.12, "guest_Bader_charge_e": -1.19}}], "at_the_boundary": [{"form": "in place of Ni, 0.6 Å from the plane", "such_places_per_nm2": 14.08, "r²SCAN": {"site_without_the_guest": {"neighbours": "7 Al at a mean 2.49 Å and 4 Ni at a mean 2.63 Å", "Voronoi_volume_A3": 11.8}, "guest_off_that_site_A": 0.79, "guest_to_neighbours_A": {"Ni": [2.09], "Al": [2.35, 2.52, 2.52]}, "guest_Voronoi_volume_A3": 15.0, "largest_move_of_the_host_A": 0.5, "guest_Bader_charge_e": -1.05, "segregation_energy_eV": -1.7}}, {"form": "in place of Ni, 1.7 Å from the plane", "such_places_per_nm2": 14.08, "r²SCAN": {"site_without_the_guest": {"neighbours": "8 Al at a mean 2.51 Å and 6 Ni at a mean 2.81 Å", "Voronoi_volume_A3": 11.9}, "guest_off_that_site_A": 0.9, "guest_to_neighbours_A": {"Al": [2.22, 2.32, 2.58, 2.58], "Ni": [2.39, 2.39, 2.76]}, "guest_Voronoi_volume_A3": 13.4, "largest_move_of_the_host_A": 0.5, "guest_Bader_charge_e": -1.19, "segregation_energy_eV": -0.07}}], "lowest_form": {"segregation_energy_eV": {"r²SCAN": -1.7, "PBEsol": -1.38, "RPBE": -1.4}, "agreement": "The methods agree on the sign. In r²SCAN, PBEsol and RPBE the boundary binds the guest. They span 0.32 eV, or 19% of the largest."}, "cohesion": {"method": "The cell is parted at the weakest cut that was found for the clean boundary (others may be as weak) by 13 Å of vacuum, with a dipole correction, and relaxed. The change in the work of separation is the guest's energy on the faces less that in its lowest form at the boundary (Rice and Wang's measure), so a positive one strengthens it and a negative one embrittles it. This is ideal brittle parting, with no plasticity, and it matters only as far as the guest gathers there. r²SCAN relaxed 2 of the potential's forms on the faces.", "lab_check": "Too few measurements could be compared to pass or fail our changes to cohesion in conducting compounds. r²SCAN had the right sign for 0 of 2 guests that mechanical tests find to strengthen NiAl's boundaries, or for 2 of 2 with the guest left where the cut finds it. No other compound was checked.", "doubts": ["Some of these results are doubtful; see the notes after them."], "with_the_guest_in_its_lowest_form_on_or_just_under_either_face": {"form": "2.2 Å beyond the outermost plane of a face that ends in Al, with one Ni site left empty on the other face", "r²SCAN": {"site_without_the_guest": {"neighbours": "4 Al at a mean 2.36 Å and 3 Ni at a mean 2.69 Å"}, "guest_to_neighbours_A": {"Al": [2.12]}, "largest_move_of_the_host_A": 0.13, "guest_Bader_charge_e": -0.85, "change_in_work_function_eV": 0.87, "segregation_energy_eV": -6.33}, "change_in_work_of_separation_eV_per_guest": {"r²SCAN": -4.63, "PBEsol": -4.15, "RPBE": -4.29}, "at_this_coverage": {"r²SCAN": {"J_m2": -1.31, "percent_of_the_clean_work": -35.4}}, "agreement": "The methods agree on the sign. In r²SCAN, PBEsol and RPBE it lowers the work of separation of the boundary. They span 0.48 eV, or 10% of the largest."}, "with_the_guest_left_where_that_cut_finds_it": "the same form", "notes_on_the_results": {"doubts": ["So its faces are metastable, and the value of a guest that disturbs them is unsure by up to about 0.7 eV."]}}, "structure": {"about": "The lowest form at the boundary, relaxed in r²SCAN, in Å, from the guest outwards. The boundary is normal to z.", "cell": [[8.1, 0.0, 0.0], [4.05, 7.015, 0.0], [0.0, 0.0, 27.127]], "atoms": "Cl 0.00 0.00 0.00; Ni 0.67 0.38 1.95; Al -1.95 -1.13 0.66; Al 0.48 -2.14 -1.24; Al -1.61 1.49 -1.24; Ni -1.62 -0.93 -2.14; Al 0.49 0.28 -2.91; Al 0.55 2.94 0.70; Al 2.83 -1.00 0.70; Al 2.51 1.45 -1.21; Al -1.47 1.49 2.51; Al 0.56 -2.02 2.51; Ni 0.48 2.63 -2.01; Ni 2.52 -0.90 -2.01; Ni -3.59 0.27 -0.58; Ni -1.56 -3.25 -0.58; Ni -1.46 -0.85 3.27; Al 2.63 1.52 2.44; Ni -3.46 0.32 1.86; Ni -1.45 -3.16 1.86; Ni 0.48 -2.02 -3.67; Ni -1.51 1.42 -3.67; Ni 0.57 2.63 3.25; Ni 2.57 -0.82 3.25; Al 0.54 0.31 4.25; Al -3.57 -2.07 -1.31; Al -3.58 0.28 -2.95; Al -1.55 -3.24 -2.95; Ni 2.49 1.43 -3.69; Al -3.52 -2.03 2.64; Al -1.54 -0.89 -4.56; Al 0.48 2.60 -4.52; Al 2.49 -0.89 -4.52; Al 4.58 2.64 0.64; Ni 0.49 0.28 -5.39; Ni -1.49 1.48 5.00; Ni 0.54 -2.03 5.00; Al -3.50 0.31 4.21; Al -1.48 -3.19 4.21; Ni 4.50 2.60 -2.00; Ni -3.59 -2.08 -3.77; Ni 2.57 1.48 4.98; Al -1.49 -0.86 5.80; Ni 4.61 2.66 3.25; Al 0.54 2.64 5.79; Al 2.56 -0.86 5.79; Ni -5.57 -3.22 -0.55; Ni -3.57 0.27 -5.38; Ni -1.55 -3.23 -5.38; Ni -3.51 -2.03 5.05; Al -1.54 1.45 -6.17; Al 0.49 -2.06 -6.17; Ni -5.54 -3.20 1.85; Ni 0.53 0.30 6.67; Al 2.51 1.45 -6.18; Al 4.53 2.62 -4.51; Al -5.60 -3.24 -2.93; Ni -1.53 -0.89 -6.99; Al -3.57 -2.06 -6.21; Ni 0.49 2.61 -6.98; Ni 2.51 -0.89 -6.98; Ni -3.52 0.31 6.66; Ni -1.49 -3.21 6.66; Al -5.53 -3.20 4.21; Al -1.50 1.48 7.47; Al 0.53 -2.04 7.47; Al 4.59 2.65 5.79; Al 0.49 0.28 -7.84; Al 2.56 1.47 7.46; Ni -5.58 -3.22 -5.36; Ni -1.49 -0.86 8.26; Al -3.52 -2.03 7.48; Al -3.56 0.28 -7.84; Al -1.53 -3.23 -7.84; Ni 0.53 2.64 8.26; Ni 2.55 -0.86 8.26; Ni 4.54 2.62 -6.97; Ni -1.53 1.45 -8.65; Ni 0.49 -2.06 -8.65; Ni 2.51 1.45 -8.66; Al 0.52 0.30 9.13; Ni -5.54 -3.20 6.65; Al -1.53 -0.89 -9.42; Ni -3.56 -2.06 -8.66; Al -3.53 0.30 9.12; Al -1.50 -3.21 9.12; Al 0.49 2.62 -9.41; Al 2.52 -0.89 -9.41; Ni 4.58 2.64 8.25; Al -5.59 -3.23 -7.83; Ni -1.51 1.47 9.94; Ni 0.52 -2.04 9.94; Ni 2.54 1.47 9.94; Ni 0.50 0.29 -10.35; Ni -3.53 -2.04 9.94; Al 4.54 2.62 -9.41; Al -1.51 -0.87 10.69; Ni -3.55 0.29 -10.35; Ni -1.53 -3.22 -10.35; Al 0.51 2.63 10.69; Al 2.54 -0.87 10.69; Al -5.55 -3.21 9.12; Al -1.52 1.46 -11.16; Al 0.50 -2.05 -11.16; Al 2.53 1.46 -11.16; Ni 0.51 0.29 11.64; Ni -1.52 -0.88 -11.74; Al -3.55 -2.05 -11.16; Al 4.56 2.63 10.69; Ni 0.50 2.63 -11.74; Ni 2.53 -0.88 -11.74; Ni -3.55 0.29 11.63; Ni -1.52 -3.22 11.63; Ni -5.58 -3.22 -10.35; Al -1.52 1.46 12.44; Al 0.50 -2.05 12.44; Al 2.53 1.46 12.44; Ni 4.55 2.63 -11.74; Al 0.50 0.29 -12.92; Al -3.55 -2.05 12.44; Ni -1.52 -0.88 13.02; Ni -5.57 -3.22 11.63; Ni 0.50 2.63 13.02; Ni 2.53 -0.88 13.02; Al -3.55 0.29 -12.92; Al -1.52 -3.22 -12.92; Ni 4.55 2.63 13.02; Al -5.57 -3.22 -12.92"}, "run_times": ["relaxations with the learned potential PET-MAD, which propose the guest's sites, 3 runs (128 atoms): 102 to 146 s each on 16 vCPUs (AMD EPYC).", "r²SCAN relaxation, 14 runs (128 atoms): 86 to 339 s each on 8 vCPUs (AMD EPYC, Intel Xeon).", "r²SCAN single point, with a search for lower electronic states, in the DFT code, 2 runs (128 atoms): 30 to 68 s each on one H200.", "r²SCAN single point, with a search for lower electronic states, in the DFT code (128 atoms): 33 s on one H100.", "PBEsol stresses of the perfect crystal, for its lattice, in the DFT code (2 atoms): 5 s on 16 vCPUs (AMD EPYC).", "PBEsol single point, with a search for lower electronic states, in the DFT code (128 atoms): 26 s on one H100.", "PBEsol single point, with a search for lower electronic states, in the DFT code, 4 runs (128 atoms): 18 to 27 s each on one H200.", "RPBE stresses of the perfect crystal, for its lattice, in the DFT code (2 atoms): 7 s on 16 vCPUs (AMD EPYC).", "RPBE single point, with a search for lower electronic states, in the DFT code, 5 runs (128 atoms): 17 to 32 s each on one H200.", "r²SCAN single point, with a search for lower electronic states, in the DFT code, 4 runs (128 atoms): 340 to 552 s each on 16 vCPUs (AMD EPYC, Intel Xeon).", "PBEsol single point, with a search for lower electronic states, in the DFT code (128 atoms): 269 s on 16 vCPUs (AMD EPYC).", "RPBE single point, with a search for lower electronic states, in the DFT code (128 atoms): 250 s on 16 vCPUs (AMD EPYC)."]}